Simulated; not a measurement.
{"formula": "YCo4Si6", "space_group": "I-42m", "property": "optical response and colour of a metal", "method": {"name": "r²SCAN", "program": "dft", "known_error": "In our tests on 21 metals, its reflectance near 633 nm missed the measured one by 4 percentage points in the median, but by 19 to 28 in copper, TiN and AuAl₂, and in an earlier test by 38 in VN."}, "notes": ["The spectrum is that of independent particles, without local fields or spin–orbit coupling. The free electrons' damping isn't calculated, but taken as 0.1 eV. The transitions between bands are smeared by 0.1 eV, and their lifetimes, which would smooth peaks and dips, are left out.", "A reflectance is a flat surface's at normal incidence, and the colour is that of its mirror reflection in daylight. They and ε are means over polarisations. The film is free-standing and has that mean ε, and the sunlight is AM1.5G. The sphere is far smaller than the wavelength, and a value for a range is a mean over photon energy.", "The lowest plasmon is taken as the first energy at which ε₁ rises through zero with an ε₂ under 2, or under 5 if that zero is sharp. The strongest peak of energy loss can lie far higher. Over 8 eV ε₁ often grazes zero, so the plasmon can be many eV wide, and another zero could have counted. Its energy hasn't been tested against measurement.", "The remaining notes are on the crystal's structure and ground state.", "r²SCAN puts the magnetic metals Cr, Fe and Co too low in energy beside many of their compounds, so one that has been made can seem unstable, most of all where that element is among its competing phases."], "values": {"unscreened_plasma_energy_of_free_electrons_eV": 2.64, "least_unscreened_plasma_energy_over_polarisations_eV": 1.56, "polarisation_of_plasmon_and_onset": "across c", "lowest_plasmon_eV": 19.63, "interband_onset_eV": null, "reflectance_percent": {"450 nm": 48, "550 nm": 46, "633 nm": 45, "650 nm": 44}, "permittivity_at_633_nm": {"ε1": 17, "ε2": 14}, "interband_ε2": {"0.5 eV": 49, "0.75 eV": 19, "1 eV": 9.1, "1.25 eV": 4.9, "1.5 eV": 8.6, "2 eV": 14, "3 eV": 20, "5 eV": 12}, "colour_CIELAB": {"L*": 74, "a*": -1, "b*": -2, "C*": 2}, "sunlight_absorbed_by_an_opaque_piece_percent": 55, "daylight_through_a_10_nm_film_percent": 24, "width_of_hyperbolic_range_eV": 0.0, "absorption_of_a_small_sphere_in_water_um2_per_um3": {"400 to 700 nm": 7.7, "700 to 1350 nm": 4.9}, "mean_interband_ε2_from_800_to_2500_nm": 14}, "structure": {"cell": {"a": 6.038, "c": 8.209}, "sites": [["Y", "2a", 0, 0, 0], ["Co", "8i", 0.1723, 0.1723, 0.4097], ["Si", "4c", 0, 0.5, 0], ["Si", "8i", 0.1821, 0.1821, 0.6914]], "relaxed_in": "r²SCAN", "starting_structure": "a calculated one from the Open Quantum Materials Database"}, "ground_state": {"method": "r²SCAN", "program": "dft", "energy_above_hull_meV_per_atom": 106, "magnetic_order": "none"}, "notes_on_the_results": {"notes": ["The free electrons' plasma energy is 2.64 eV (3.0 across c and 1.6 along c). The plasmon is given for light polarised across c, where the crystal conducts best. That polarisation's ε₁ first rises through zero at 1.09 eV, but with an ε₂ of 7.3 that is too damped to count as a plasmon. The lowest zero that is sharp, or has little loss, is the plasmon at 19.63 eV.", "Up to 8 eV, the mean ε₂ of the transitions between bands has a local peak of 20 at 2.6 eV. For light polarised across c, the ε₂ of the transitions between bands is already over 1 at 0.3 eV, the lowest energy that is looked at, so no onset is given. A clear window, in which it stays under 1 just above the plasmon, is looked for only where the plasmon lies under 5 eV.", "At 633 nm, depending on the polarisation, it reflects 43% across c and 48% along c, a contrast of 5 points.", "Between 0.5 and 5 eV, a small sphere of it in water absorbs with its most prominent peak at 1.08 eV, where its cross-section for each volume is 9.7 μm² per μm³ and ε is −0.37 + 7.5i for the polarisation that absorbs most. By 5 eV that cross-section has risen further, to 41. The sphere's plasmon needs ε₁ near −3.5 and a small ε₂.", "From 4.22 eV to 5.58 eV, ε₁ is negative for one polarisation and positive for another, and that is the widest of several such stretches. But to count as hyperbolic it has to be larger in size than ε₂ in both, and no such range is 0.05 eV wide. Within that stretch it comes nearest at 5.24 eV, where ε is −2.0 + 11i across c and 2.4 + 12i along c."]}, "run_times": {"this_property": ["r²SCAN single point with independent-particle optics (11 atoms, 384 k-points, 192-point k-mesh for the optics, 125 bands, k·p interpolation between the k-points): 42 s on 4 vCPUs (AMD EPYC)."]}}